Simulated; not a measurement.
{"material": "Aem2 Ta₃S₂(010) on P6/mmm NbB₂(0001)", "family": "joints between two conductors", "design": {"substrate": "NbB2", "film": "Ta3S2", "fit": 1}, "method": "One abrupt interface between two stoichiometric slabs in vacuum, at 0 K, with the film strained to the substrate. Indices are on the axes of each space group's standard setting. Each crystal was relaxed beforehand in r²SCAN+rVV10 in VASP. The learned potential PET-MAD ranked its faces and endings, and with D3 chose the arrangement, and but for magnetic metals and some other magnets set the film's thinning and inner displacements and each slab's far face, which DFT holds as they are. r²SCAN+rVV10 in our DFT code (PAW, 480 eV, dipole correction) relaxed up to 6 Å on each side of the interface, and the same atoms of each slab alone, for up to three pairs of endings. The values are those of the pair with the highest work of separation less the cost of its two cuts, which is the potential's less what the bare slabs gain in DFT.", "check_against_measurements": {"summary": "The works were compared with published values for 30 pairs. The 6 pairs of solid elements, whose values rest on estimated surface energies, were 0.27 J/m² off (root mean square), but the 24 of a metal on a carbide, nitride or boride, mostly measured as liquid drops and then raised by 28% (the median by which the solid metals' calculated surface energies exceed their liquids' measured surface tensions), were 1.3 J/m² too high on average, and their differences hardly beat predicting none (1.15 against 1.26 J/m²). The work functions of 41 faces, nearly all of elements, were 0.31 eV off, and 0.11 eV too low on average. Works between other compounds, and the distance, are unchecked. About a fifth of the library was added after this comparison: most of its magnets, ordered alloys and semimetals, every crystal of over 24 atoms, and those with Pr, Nd or a noble gas.", "properties": {"work of separation": {"bar": "missed, with an error in a change of 1.18 J/m², against a bar of 0.45 and 1.44 for predicting no change", "least_change_taken_as_resolved": "1.45 J/m²"}, "contact potential": {"bar": "missed, with an error in a change of 0.41 eV, against a bar of 0.30 and 0.82 for predicting no change", "least_change_taken_as_resolved": "0.45 eV"}}}, "warnings": ["Nothing tests how far the two crystals would react in time, or whether this interface could be grown. Other faces, endings or oxygen contents can give very different values."], "substrate": {"formula": "NbB2", "space_group": "P6/mmm", "lattice_lengths_A": [3.098, 3.098, 3.32], "face": "(0001)", "cells_in_the_ending": 1, "outer_planes_before_relaxing": "Nb, B₂ at 1.7 Å", "on_the_relaxed_bare_face": "each element's outermost atom lies at a depth of 0.0 Å for Nb and 1.5 Å for B", "bare_work_function_eV": 4.61}, "film": {"formula": "Ta3S2", "space_group": "Aem2", "lattice_lengths_A": [7.476, 17.226, 5.619], "face": "(010)", "cells_in_the_ending": 1, "outer_planes_before_relaxing": "S₂, Ta₂S₂ at 1.2 Å, Ta₂ at 2.2 Å", "on_the_relaxed_bare_face": "each element's outermost atom lies at a depth of 0.0 Å for S and 1.3 Å for Ta", "note": "The lattice lengths are the unstrained crystal's, and the bare levels the strained film's.", "bare_work_function_eV": 4.93}, "fit": "2 cells of Ta₃S₂(010) on 10 of NbB₂(0001), with [001] along [1-100], in 83.1 Å² and 200 atoms; the film is strained by +3.6% and −4.5% in the plane and +1.0% along its normal", "values": {"work_of_separation_J_per_m2": 2.1, "shortest_distance_across_A": 2.41, "contact_potential_eV": 0.32}, "standard_errors": {}, "definitions": {"work_of_separation_J_per_m2": "The energy to part the interface into two relaxed slabs, with the film still strained.", "shortest_distance_across_A": "The shortest distance between an atom of the substrate and one of the film.", "contact_potential_eV": "The film's work function less the substrate's, on the bare faces that join."}, "search": ["the learned potential PET-MAD, with D3's dispersion, relaxed 32 placings of 2 pairs of endings, and has a work of separation of 2.64 J/m² for this one", "NbB₂ ends, before relaxing and in one cell of its face, in Nb, B₂ at 1.7 Å", "Ta₃S₂ ends, before relaxing and in one cell of its face, in S₂, Ta₂S₂ at 1.2 Å, Ta₂ at 2.2 Å"], "other_endings": [], "bonding": "shortest distance across 2.41 Å (S–Nb, the film's atom first); contacts within 1.17 times their covalent radii and 0.7 Å of both atoms' shortest: S–Nb 14.4 per nm² at 2.41–2.72 Å, Ta–Nb 2.4 per nm² at 3.15 Å", "structure": {"cell_A": [[0.0, 5.366, 0.0], [-15.491, 0.0, 0.0], [0.0, 0.0, 43.2]], "symbols": "B B Nb B B Nb B B Nb B B Nb B B Nb B B Nb B B Nb B B Nb B B Nb B B Nb B B Nb B B Nb B B Nb B B Nb B B Nb B B Nb B B Nb B B Nb B B Nb B B Nb B B Nb B B Nb B B Nb B B Nb B B Nb B B Nb B B Nb B B Nb B B Nb B B Nb B B Nb B B Nb B B Nb B B Nb B B Nb B B Nb B B Nb B B Nb B B Nb B B Nb S S Ta Ta S S Ta Ta Ta Ta Ta Ta Ta Ta S S Ta Ta S S S S Ta Ta S S Ta Ta Ta Ta Ta Ta Ta Ta S S Ta Ta S S S S Ta Ta S S Ta Ta Ta Ta Ta Ta Ta Ta S S Ta Ta S S S S Ta Ta S S Ta Ta Ta Ta Ta Ta Ta Ta S S Ta Ta S S", "substrate_atoms": 120, "positions_from_the_learned_potential_A": [[-12.39, 1.79, 7.02], [-10.85, 0.89, 7.02], [-12.39, 5.36, 8.65], [-12.39, 1.79, 10.32], [-10.84, 0.89, 10.32], [-12.39, 0.0, 11.98], [-12.39, 1.79, 13.64], [-10.84, 0.89, 13.64], [-12.39, 0.01, 15.32], [-12.4, 1.82, 16.97], [-10.84, 0.91, 17.01], [-12.43, 0.04, 18.48], [-13.94, 4.47, 7.02], [-12.39, 3.57, 7.02], [-13.94, 2.68, 8.65], [-13.94, 4.47, 10.32], [-12.39, 3.58, 10.32], [-13.94, 2.68, 11.98], [-13.94, 4.47, 13.64], [-12.39, 3.58, 13.64], [-13.94, 2.69, 15.3], [-13.95, 4.47, 16.95], [-12.39, 3.59, 16.96], [-13.96, 2.71, 18.54], [-9.3, 1.79, 7.02], [-7.75, 0.89, 7.02], [-9.3, 5.36, 8.65], [-9.29, 1.79, 10.32], [-7.75, 0.89, 10.32], [-9.29, 0.0, 11.98], [-9.29, 1.79, 13.64], [-7.75, 0.89, 13.64], [-9.3, 0.01, 15.32], [-9.29, 1.8, 17.01], [-7.75, 0.91, 16.95], [-9.23, 0.01, 18.54], [-10.84, 4.47, 7.02], [-9.3, 3.57, 7.02], [-10.85, 2.68, 8.65], [-10.84, 4.47, 10.32], [-9.3, 3.58, 10.32], [-10.84, 2.68, 11.98], [-10.84, 4.47, 13.64], [-9.29, 3.58, 13.64], [-10.84, 2.69, 15.32], [-10.84, 4.49, 17.01], [-9.3, 3.59, 17.01], [-10.91, 2.69, 18.54], [-6.2, 1.79, 7.02], [-4.65, 0.89, 7.02], [-6.2, 5.36, 8.65], [-6.2, 1.79, 10.32], [-4.65, 0.89, 10.32], [-6.2, 5.37, 11.98], [-6.2, 1.79, 13.64], [-4.65, 0.89, 13.64], [-6.2, 0.0, 15.3], [-6.19, 1.79, 16.95], [-4.63, 0.87, 16.95], [-6.17, 0.03, 18.54], [-7.75, 4.47, 7.02], [-6.2, 3.57, 7.02], [-7.75, 2.68, 8.65], [-7.75, 4.47, 10.32], [-6.2, 3.58, 10.32], [-7.75, 2.68, 11.98], [-7.75, 4.47, 13.64], [-6.2, 3.58, 13.64], [-7.75, 2.69, 15.32], [-7.74, 4.5, 16.96], [-6.18, 3.59, 16.96], [-7.71, 2.72, 18.48], [-3.1, 1.79, 7.02], [-1.55, 0.89, 7.02], [-3.1, 5.36, 8.65], [-3.1, 1.79, 10.32], [-1.55, 0.89, 10.32], [-3.1, 5.37, 11.98], [-3.1, 1.79, 13.64], [-1.55, 0.89, 13.64], [-3.09, 5.36, 15.31], [-3.08, 1.76, 16.99], [-1.56, 0.88, 16.98], [-3.13, 5.31, 18.55], [-4.65, 4.47, 7.02], [-3.1, 3.57, 7.02], [-4.65, 2.68, 8.65], [-4.65, 4.47, 10.32], [-3.1, 3.58, 10.32], [-4.65, 2.68, 11.98], [-4.65, 4.47, 13.64], [-3.1, 3.58, 13.64], [-4.64, 2.68, 15.3], [-4.63, 4.46, 16.95], [-3.09, 3.56, 16.98], [-4.62, 2.65, 18.44], [-0.0, 1.79, 7.02], [-13.94, 0.89, 7.02], [-0.0, 5.36, 8.65], [-0.0, 1.79, 10.32], [-13.94, 0.89, 10.32], [0.0, 0.0, 11.98], [0.0, 1.79, 13.64], [-13.94, 0.89, 13.64], [-0.01, 5.36, 15.3], [-0.01, 1.78, 16.95], [-13.95, 0.91, 16.96], [-0.02, 5.34, 18.44], [-1.55, 4.47, 7.02], [-0.0, 3.57, 7.02], [-1.55, 2.68, 8.65], [-1.55, 4.47, 10.32], [-0.0, 3.58, 10.32], [-1.55, 2.68, 11.98], [-1.55, 4.47, 13.64], [0.0, 3.58, 13.64], [-1.55, 2.67, 15.31], [-1.57, 4.44, 16.99], [-0.01, 3.55, 16.95], [-1.52, 2.63, 18.55], [-15.14, 3.98, 36.18], [-5.0, 1.3, 36.18], [-14.73, 1.92, 34.88], [-5.42, 4.61, 34.89], [-1.6, 1.36, 34.89], [-3.06, 4.04, 34.89], [-0.67, 4.6, 33.96], [-3.98, 1.92, 33.95], [-13.96, 3.22, 32.5], [-6.19, 0.54, 32.5], [-1.11, 1.87, 32.52], [-3.56, 4.55, 32.52], [-4.0, 1.93, 31.08], [-0.65, 4.61, 31.1], [-3.04, 4.03, 30.19], [-1.65, 1.31, 30.2], [-5.42, 4.62, 30.07], [-14.77, 1.91, 30.08], [-4.9, 1.33, 28.9], [-15.26, 4.0, 28.9], [-15.25, 1.32, 27.45], [-4.9, 4.01, 27.45], [-14.76, 4.59, 26.27], [-5.42, 1.93, 26.28], [-1.65, 4.0, 26.14], [-3.03, 1.35, 26.15], [-0.64, 1.92, 25.26], [-4.0, 4.62, 25.26], [-13.98, 0.54, 23.85], [-6.17, 3.23, 23.85], [-1.13, 4.55, 23.79], [-3.53, 1.87, 23.8], [-3.92, 4.68, 22.46], [-0.73, 2.0, 22.45], [-3.1, 1.42, 21.39], [-1.55, 4.11, 21.37], [-5.52, 1.97, 21.33], [-14.61, 4.65, 21.33], [-4.81, 4.21, 20.27], [-15.33, 1.53, 20.27], [-7.4, 3.98, 36.18], [-12.75, 1.3, 36.18], [-6.98, 1.92, 34.88], [-13.17, 4.61, 34.89], [-9.35, 1.36, 34.89], [-10.81, 4.04, 34.89], [-8.41, 4.6, 33.96], [-11.73, 1.92, 33.95], [-6.21, 3.22, 32.5], [-13.94, 0.54, 32.5], [-8.86, 1.87, 32.52], [-11.3, 4.55, 32.52], [-11.75, 1.93, 31.08], [-8.39, 4.61, 31.1], [-10.78, 4.03, 30.19], [-9.39, 1.31, 30.2], [-13.17, 4.62, 30.07], [-7.02, 1.91, 30.08], [-12.65, 1.33, 28.9], [-7.51, 4.0, 28.9], [-7.51, 1.32, 27.45], [-12.64, 4.01, 27.45], [-7.02, 4.59, 26.27], [-13.16, 1.93, 26.28], [-9.39, 4.0, 26.14], [-10.78, 1.35, 26.15], [-8.39, 1.92, 25.26], [-11.75, 4.62, 25.26], [-6.21, 0.55, 23.84], [-13.93, 3.23, 23.84], [-8.89, 4.53, 23.81], [-11.27, 1.85, 23.81], [-11.68, 4.58, 22.48], [-8.45, 1.9, 22.47], [-10.76, 1.25, 21.45], [-9.38, 3.93, 21.44], [-13.14, 1.86, 21.45], [-7.0, 4.55, 21.45], [-12.42, 3.84, 20.27], [-7.72, 1.15, 20.27]], "relaxed_positions_A": [[-12.39, 1.79, 7.02], [-10.85, 0.89, 7.02], [-12.39, 5.36, 8.65], [-12.39, 1.79, 10.32], [-10.84, 0.89, 10.32], [-12.39, 0.0, 11.98], [-12.39, 1.79, 13.64], [-10.84, 0.89, 13.64], [-12.39, 0.01, 15.31], [-12.39, 1.82, 16.98], [-10.84, 0.91, 17.0], [-12.42, 0.03, 18.48], [-13.94, 4.47, 7.02], [-12.39, 3.57, 7.02], [-13.94, 2.68, 8.65], [-13.94, 4.47, 10.32], [-12.39, 3.58, 10.32], [-13.94, 2.68, 11.98], [-13.94, 4.47, 13.64], [-12.39, 3.58, 13.64], [-13.94, 2.68, 15.29], [-13.94, 4.47, 16.97], [-12.38, 3.59, 16.95], [-13.96, 2.7, 18.57], [-9.3, 1.79, 7.02], [-7.75, 0.89, 7.02], [-9.3, 5.36, 8.65], [-9.29, 1.79, 10.32], [-7.75, 0.89, 10.32], [-9.29, 0.0, 11.98], [-9.29, 1.79, 13.64], [-7.75, 0.89, 13.64], [-9.3, 0.01, 15.3], [-9.3, 1.8, 17.0], [-7.76, 0.91, 16.95], [-9.23, 0.02, 18.52], [-10.84, 4.47, 7.02], [-9.3, 3.57, 7.02], [-10.85, 2.68, 8.65], [-10.84, 4.47, 10.32], [-9.3, 3.58, 10.32], [-10.84, 2.68, 11.98], [-10.84, 4.47, 13.64], [-9.29, 3.58, 13.64], [-10.83, 2.69, 15.3], [-10.84, 4.49, 17.0], [-9.3, 3.59, 17.0], [-10.9, 2.7, 18.52], [-6.2, 1.79, 7.02], [-4.65, 0.89, 7.02], [-6.2, 5.36, 8.65], [-6.2, 1.79, 10.32], [-4.65, 0.89, 10.32], [-6.2, 5.37, 11.98], [-6.2, 1.79, 13.64], [-4.65, 0.89, 13.64], [-6.2, 0.0, 15.29], [-6.2, 1.79, 16.97], [-4.64, 0.86, 16.96], [-6.18, 0.02, 18.57], [-7.75, 4.47, 7.02], [-6.2, 3.57, 7.02], [-7.75, 2.68, 8.65], [-7.75, 4.47, 10.32], [-6.2, 3.58, 10.32], [-7.75, 2.68, 11.98], [-7.75, 4.47, 13.64], [-6.2, 3.58, 13.64], [-7.75, 2.69, 15.31], [-7.74, 4.5, 16.98], [-6.19, 3.59, 16.97], [-7.72, 2.71, 18.48], [-3.1, 1.79, 7.02], [-1.55, 0.89, 7.02], [-3.1, 5.36, 8.65], [-3.1, 1.79, 10.32], [-1.55, 0.89, 10.32], [-3.1, 5.37, 11.98], [-3.1, 1.79, 13.64], [-1.55, 0.89, 13.64], [-3.09, 5.36, 15.28], [-3.09, 1.76, 16.98], [-1.56, 0.88, 16.97], [-3.12, 5.33, 18.49], [-4.65, 4.47, 7.02], [-3.1, 3.57, 7.02], [-4.65, 2.68, 8.65], [-4.65, 4.47, 10.32], [-3.1, 3.58, 10.32], [-4.65, 2.68, 11.98], [-4.65, 4.47, 13.64], [-3.1, 3.58, 13.64], [-4.65, 2.67, 15.29], [-4.64, 4.47, 16.94], [-3.09, 3.57, 16.97], [-4.63, 2.65, 18.45], [-0.0, 1.79, 7.02], [-13.94, 0.89, 7.02], [-0.0, 5.36, 8.65], [-0.0, 1.79, 10.32], [-13.94, 0.89, 10.32], [0.0, 0.0, 11.98], [0.0, 1.79, 13.64], [-13.94, 0.89, 13.64], [0.0, 5.36, 15.29], [-0.01, 1.78, 16.94], [-13.95, 0.9, 16.97], [-0.02, 5.33, 18.45], [-1.55, 4.47, 7.02], [-0.0, 3.57, 7.02], [-1.55, 2.68, 8.65], [-1.55, 4.47, 10.32], [-0.0, 3.58, 10.32], [-1.55, 2.68, 11.98], [-1.55, 4.47, 13.64], [0.0, 3.58, 13.64], [-1.55, 2.68, 15.28], [-1.56, 4.45, 16.98], [-0.01, 3.55, 16.96], [-1.52, 2.64, 18.49], [-15.14, 3.96, 36.29], [-5.0, 1.28, 36.29], [-14.73, 1.9, 35.0], [-5.42, 4.59, 35.0], [-1.6, 1.34, 35.0], [-3.06, 4.02, 35.0], [-0.67, 4.58, 34.07], [-3.98, 1.9, 34.06], [-13.95, 3.2, 32.61], [-6.19, 0.52, 32.61], [-1.11, 1.85, 32.63], [-3.55, 4.53, 32.63], [-4.0, 1.91, 31.2], [-0.64, 4.58, 31.21], [-3.04, 4.01, 30.3], [-1.65, 1.29, 30.31], [-5.42, 4.6, 30.18], [-14.76, 1.89, 30.19], [-4.9, 1.31, 29.01], [-15.26, 3.98, 29.02], [-15.25, 1.3, 27.56], [-4.9, 3.99, 27.56], [-14.76, 4.57, 26.38], [-5.41, 1.91, 26.39], [-1.64, 3.98, 26.26], [-3.03, 1.32, 26.26], [-0.64, 1.9, 25.37], [-4.0, 4.59, 25.38], [-13.98, 0.54, 23.93], [-6.16, 3.22, 23.92], [-1.11, 4.52, 23.92], [-3.54, 1.83, 23.92], [-3.95, 4.69, 22.51], [-0.7, 2.0, 22.51], [-3.08, 1.41, 21.53], [-1.57, 4.09, 21.53], [-5.5, 1.97, 21.38], [-14.64, 4.66, 21.38], [-4.79, 4.18, 20.32], [-15.35, 1.5, 20.31], [-7.39, 3.96, 36.29], [-12.75, 1.28, 36.29], [-6.98, 1.9, 35.0], [-13.16, 4.59, 35.0], [-9.34, 1.34, 35.0], [-10.8, 4.02, 35.0], [-8.41, 4.58, 34.07], [-11.73, 1.9, 34.06], [-6.21, 3.2, 32.61], [-13.94, 0.52, 32.61], [-8.86, 1.85, 32.63], [-11.3, 4.53, 32.63], [-11.75, 1.91, 31.2], [-8.39, 4.58, 31.21], [-10.78, 4.01, 30.3], [-9.39, 1.29, 30.31], [-13.16, 4.6, 30.18], [-7.02, 1.89, 30.19], [-12.65, 1.31, 29.01], [-7.51, 3.98, 29.02], [-7.51, 1.3, 27.56], [-12.64, 3.99, 27.56], [-7.01, 4.57, 26.38], [-13.16, 1.91, 26.39], [-9.39, 3.98, 26.26], [-10.78, 1.32, 26.26], [-8.39, 1.9, 25.37], [-11.74, 4.59, 25.38], [-6.2, 0.54, 23.93], [-13.94, 3.22, 23.92], [-8.86, 4.47, 23.92], [-11.28, 1.79, 23.92], [-11.69, 4.53, 22.57], [-8.44, 1.85, 22.57], [-10.75, 1.21, 21.56], [-9.39, 3.9, 21.55], [-13.13, 1.85, 21.49], [-7.01, 4.54, 21.49], [-12.4, 3.86, 20.33], [-7.74, 1.17, 20.33]], "largest_force_eV_per_A": 0.05}, "run_times": ["structure search with the learned potential PET-MAD and D3 (200 atoms): 217 s on 16 vCPUs (AMD EPYC).", "r²SCAN+rVV10 relaxation of a slab in our DFT code, 3 runs (80 to 200 atoms): 114 to 593 s each on 16 vCPUs (Intel Xeon).", "r²SCAN+rVV10 single point of a slab in our DFT code, 3 runs (80 to 200 atoms): 64 to 378 s each on 16 vCPUs (Intel Xeon)."]}